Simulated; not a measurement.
{"formula": "P2Se", "space_group": "P2_1/m", "property": "spin–orbit splittings at the band edges", "method": {"name": "r²SCAN with spin–orbit coupling", "program": "dft", "known_error": "In our tests on 11 semiconductors with no atom heavier than tellurium, r²SCAN's split-off energies were typically 5% under the measured ones (in Carrier and Wei, arXiv:cond-mat/0403409), while its gaps are usually too narrow, and its spin splittings have had only one test against measurement (Sakano et al., arXiv:1205.3005)."}, "notes": ["The bands, and so the gap, were made self-consistent with spin–orbit coupling, with no atom moved.", "The crystal has an inversion, which with time reversal keeps every level twofold, so no band's spins are split.", "Coordinates of k are in the reciprocal axes of the conventional cell."], "caution": "The crystal's structure or ground state is in some doubt; see the notes after the results.", "values": {"r²SCAN_gap_without_the_coupling_eV": 0.31, "r²SCAN_gap_with_the_coupling_eV": 0.31, "valence_top_at": "zone-boundary point k = (0.5, 0, −0.5)", "conduction_bottom_at": "near k = (0.42, 0.11, 0.2)", "valence_spin_splitting_meV": 0, "valence_spin_splitting_coefficient_α_eV_Å": 0, "conduction_spin_splitting_meV": 0, "conduction_spin_splitting_coefficient_α_eV_Å": 0}, "structure": {"cell": {"a": 5.28, "b": 3.391, "c": 7.475, "beta": 107.5}, "sites": [["P", "2e", 0.0317, 0.25, 0.1048], ["P", "2e", 0.6186, 0.25, 0.133], ["Se", "2e", 0.311, 0.25, 0.6459]], "relaxed_in": "r²SCAN+rVV10", "starting_structure": "a calculated one from the Alexandria database"}, "ground_state": {"method": "r²SCAN+rVV10", "program": "dft", "energy_above_hull_meV_per_atom": 38, "magnetic_order": "none"}, "notes_on_the_results": {"notes": ["Without the coupling, neither edge is a threefold level that lies clear of the other bands, so no split-off energy is given.", "The remaining notes are on the crystal's structure and ground state.", "In r²SCAN+rVV10, a gap as narrow as this crystal's is often half the real one, or less."]}, "run_times": {"this_property": ["r²SCAN single point, 2 runs (6 atoms): 6 s (80 k-points) and 9 s (288 k-points) on 4 vCPUs (AMD EPYC).", "r²SCAN single point with band energies (6 atoms, 180 k-points, bands at 272 k-points): 7 s on 16 vCPUs (AMD EPYC).", "r²SCAN single point with band energies (6 atoms, 180 k-points, bands at 43 k-points): 10 s on 4 vCPUs (AMD EPYC).", "r²SCAN+SOC single point with band energies (6 atoms, 120 k-points, with a search for the band edges over many further k-points): 13 s on 16 vCPUs (AMD EPYC).", "Together these used 7.0 vCPU-minutes."]}}